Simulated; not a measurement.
{"formula": "InI2Br", "space_group": "P1", "property": "relaxed structure and formation energy", "method": {"name": "r²SCAN+rVV10", "program": "dft", "known_error": "On layered crystals in our tests, it missed measured formation enthalpies by 0.08 eV per atom and volumes by 1.9% on average. Its competing phases and elements may have used any of our builds. Put on one zero, their energies agreed within 0.13 meV per atom in nine of ten, but about one magnetic run in fifty ended in another state."}, "notes": ["A learned potential took the relaxation's first steps, and DFT finished it. No distortion of lower symmetry was looked for, except any that an order of spins or orbitals brings, so the crystal may be unstable against one.", "The values with spin–orbit coupling rest on a further run, with no atom moved. All the others leave it out.", "The hull is built from a list of measured and predicted phases of these elements, in the same method. Most of those were relaxed by a learned potential and then loosely by DFT, which in a few left the potential's cell as it was.", "A label such as In1 counts that element's sites, in the structure's order.", "The formation energy is relative to fcc In, solid I₂ and solid Br₂.", "The gap of a halide in r²SCAN+rVV10 is typically 25 to 35% too narrow, by our tests.", "With spin–orbit coupling a gap in r²SCAN+rVV10 is usually too narrow, so it needn't be nearer the real one than the gap without."], "caution": "Some of these results are doubtful; see the notes after them.", "structure": {"cell": {"a": 7.039, "b": 7.13, "c": 7.801, "alpha": 90.75, "beta": 115.87, "gamma": 119.44}, "sites": [["In", "1a", 0, 0, 0], ["In", "1a", 0.3375, 0.672, 0.0024], ["I", "1a", 0.1727, 0.2543, 0.752], ["I", "1a", 0.1819, 0.4188, 0.2574], ["I", "1a", 0.5007, 0.9197, 0.75], ["I", "1a", 0.8394, 0.5889, 0.7479], ["Br", "1a", 0.4522, 0.0467, 0.2334], ["Br", "1a", 0.8189, 0.7771, 0.2317]], "relaxed_in": "r²SCAN+rVV10", "before_relaxation": {"source": "a calculated one from the Materials Project", "space_group": "P1", "cell": {"a": 7.134, "b": 7.237, "c": 8.155, "alpha": 90.5, "beta": 115.36, "gamma": 119.42}, "sites": [["In", "1a", 0, 0, 0], ["In", "1a", 0.3366, 0.6715, 0.0009], ["I", "1a", 0.1762, 0.2586, 0.7651], ["I", "1a", 0.1874, 0.4152, 0.247], ["I", "1a", 0.5066, 0.9174, 0.7599], ["I", "1a", 0.8487, 0.5974, 0.7608], ["Br", "1a", 0.4389, 0.0339, 0.2205], ["Br", "1a", 0.8123, 0.7817, 0.2198]]}}, "values": {"formation_energy_eV_per_atom": -0.737, "energy_above_hull_meV_per_atom": 8, "cohesive_energy_eV_per_atom": 2.5, "band_gap_eV": 2.08, "gap_is_direct": false, "least_direct_gap_eV": 2.17, "density_g_per_cm3": 5.07, "volume_Å3_per_atom": 36.7, "magnetic_order": "none", "formation_energy_with_spin_orbit_eV_per_atom": -0.73, "band_gap_with_spin_orbit_eV": 1.8, "least_direct_gap_with_spin_orbit_eV": 1.89, "dimensions_of_bonding": 2, "is_polar": true, "nearest_neighbours_Å": {"In–Br": 2.72, "In–I": 2.9}, "neighbours": {"In1 and In2": "2 Br at 2.72 to 2.74 Å and 4 I at 2.90 to 2.92 Å [InBr₂I₄ octahedron]", "I1, I2, I3 and I4": "2 In at 2.90 to 2.92 Å (89 to 92° apart)", "Br1 and Br2": "2 In at 2.72 to 2.74 Å (96° apart)"}, "lowest_mixture_of_other_formulas": [{"formula": "InI3", "space_group": "C2/m", "share_of_atoms": 0.667, "formation_energy_eV_per_atom": -0.614, "structure_is_by_analogy": true}, {"formula": "InBr3", "space_group": "C2/m", "share_of_atoms": 0.333, "formation_energy_eV_per_atom": -1.007, "structure_is_from": "the Materials Project"}], "energy_above_that_mixture_meV_per_atom": 8}, "notes_on_the_results": {"notes": ["Through its 4 I and 2 Br, each In shares edges with 3 In.", "The strongest bonds, judged by their lengths, form layers, and the shortest contact between those is I–Br at 4.05 Å.", "Another structure of this formula, one built by analogy with a form of InBrCl₂, in space group P-1, lies 5 meV per atom below the crystal, which counts as a tie, and has nearly the same volume.", "No moments survive from a start with parallel spins.", "The band gap is indirect, from the zone-boundary point k = (0, 0, 0.5) to a point near k = (0.47, 0.09, −0.41). The least direct gap lies at the zone-boundary point k = (0, 0, 0.5). Here k is in the reciprocal axes of the conventional cell."]}, "run_times": {"relaxation_and_ground_state": ["r²SCAN+rVV10 single point, 2 runs (8 atoms): 10 s (3×3×3 k-mesh) and 33 s (48 k-points, spin-polarised) on 4 vCPUs (Intel Xeon).", "r²SCAN+rVV10 relaxation (8 atoms, 48 k-points, 6 steps): 60 s on 4 vCPUs (Intel Xeon Platinum 8259CL).", "r²SCAN+rVV10 relaxation (8 atoms, 168 k-points, 2 steps): 14 s on 16 vCPUs (AMD EPYC).", "r²SCAN+rVV10 single point with band energies, 3 runs (8 atoms, 48 k-points): from 21 s (bands at 45 k-points) to 29 s (bands at 155 k-points) on 4 vCPUs (Intel Xeon), summing to 77 s.", "r²SCAN+rVV10+SOC single point with band energies, 2 runs (8 atoms, 3×3×3 k-mesh): 3 s (bands at 12 k-points) and 3 s (with a search for the band edges over many further k-points) on one H100 GPU.", "Together these used 16 vCPU-minutes and 7 s of an H100."]}}